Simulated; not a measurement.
{"formula": "AgCuGa2Te2Se2", "space_group": "C2", "property": "point defect", "of": {"defect": "Mg on Ga's site", "site": ["Ga", "2b", 0, 0.2717, 0.5]}, "method": {"name": "r²SCAN+rVV10 supercell at one k-point, searched from several starting structures in PBEsol, corrected for its size, and set against HSE06's band edges", "program": "VASP 6.6.1, with our DFT code for the band edges and the permittivity, and pydefect 0.10.1 for the correction", "known_error": "Twenty-four acceptors' levels were 0.26 eV from measured ones on average, and mostly too deep; formation energies were 0.5 eV off for Schottky and Frenkel pairs, nearly all in halides, and a like calculation of neutral oxygen vacancies was 0.8 eV off."}, "notes": ["Only the nearest neighbours are listed, so longer bonds may be left out.", "The remaining notes are on the crystal's structure and ground state.", "r²SCAN+rVV10 puts Cu's and Ag's filled d levels too high, so such a compound's gap is typically 0.6 to 1.1 eV too narrow, and can close.", "With spin–orbit coupling a gap in r²SCAN+rVV10 is usually too narrow, so it needn't be nearer the real one than the gap without."], "caution": "Some of these results are doubtful; see the notes after them.", "values": {"host_band_gap_eV": 1.19, "stable_charges": [0, -1], "transition_levels": [{"charges": "0/-1", "above_valence_band_eV": 0.04, "below_conduction_band_eV": 1.15, "kind": "shallow acceptor"}], "formation_energy_with_fermi_level_at_valence_band_top_eV": {"0": 0.96, "-1": 1.0}, "formation_energy_with_fermi_level_in_mid_gap_eV": 0.41, "growth_for_these_energies": {"favours_the_defect": "most", "chemical_potentials_from_elements_at_0_K_eV": {"Mg": -2.46, "Ga": -1.08}, "in_equilibrium_with": ["the phases into which the crystal would decompose, in its place", "elemental Te", "solid AgGaTe₂ from the Materials Project", "solid CuGaSe₂ from the Materials Project", "solid Ag₂Te from the Materials Project", "solid MgSe from the Materials Project", "solid CuGaTe₂ from the Materials Project"]}}, "structure": {"cell": {"a": 8.38, "b": 11.56, "c": 5.911, "beta": 134.21}, "sites": [["Ag", "2a", 0, 0, 0], ["Cu", "2b", 0, 0.7792, 0.5], ["Ga", "2a", 0, 0.5096, 0], ["Ga", "2b", 0, 0.2717, 0.5], ["Te", "4c", 0.2378, 0.6477, 0.9853], ["Se", "4c", 0.2315, 0.3855, 0.466]], "relaxed_in": "r²SCAN+rVV10", "starting_structure": "a calculated one from the Materials Project"}, "ground_state": {"method": "r²SCAN+rVV10", "program": "our DFT code", "energy_above_hull_meV_per_atom": 34, "magnetic_order": "none"}, "notes_on_the_results": {"notes": ["Charges from +1 to −1 were calculated, in a supercell of 48 atoms whose images lie 11.1 Å apart. There, at one mean-value k-point, away from Γ, VASP relaxed nine defect structures with PBEsol, and then, with r²SCAN+rVV10, the best at each charge that the defect held. A relaxation stops, often at its first step in the second functional, once it is predicted to gain under 4 meV more in the first or 8 meV in the second, and that gain is counted. One that runs out of steps may have up to 50 meV left. The size correction (after Kumagai and Oba) uses a static permittivity of 12.0 to 12.6 by axis. Of two sites it is on the one that is lowest at a charge of −1, by 0.15 eV in PBEsol. Its other charges were started only there, and on another site its levels may differ.", "Aligned by the mean electrostatic potential, HSE06's valence-band top lies 0.37 eV below r²SCAN+rVV10's, and its conduction-band bottom 0.23 eV above r²SCAN+rVV10's, whose gap is 0.59 eV with the supercell's settings. These values leave out spin–orbit coupling, which narrows the ground state's gap by 0.12 eV. Unless it is said below, a deep level stays put while those edges move, so its depth changes by that edge's shift.", "The level (0/−1) is shallow: no deeper state of its hole was found by a search that began in PBEsol, and a hydrogen-like model with a calculated band mass of 0.51 free-electron masses binds it by roughly 0.045 eV.", "At a charge of −1, it has 2 Se at 2.54 Å and 2 Te at 2.72 Å, where Ga had 2 Se at 2.47 Å and 2 Te at 2.61 Å.", "These energies put the crystal 34 meV per atom above its competing phases of other formulas, so it is taken as level with them, which narrows the chemical potentials' range or fixes them.", "With the Fermi level less than 0.19 eV below the conduction-band bottom its energy is below zero, so it would form until it had pushed the Fermi level back."]}, "run_times": {"this_property": ["Our DFT code, r²SCAN single point, 2 runs (8 atoms): 11 s (48 k-points) and 45 s (200 k-points) on 4 vCPUs (Intel Xeon).", "Our DFT code, r²SCAN single point with band energies, 3 runs (8 atoms): from 13 s (112 k-points, bands at 4 k-points) to 39 s (120 k-points, bands at 180 k-points) on 4 vCPUs, summing to 75 s.", "Our DFT code, HSE06 single point with band energies (8 atoms, 75 k-points, bands at 2 k-points): 1.9 min on 16 vCPUs (Intel Xeon 6975P-C).", "Our DFT code, r²SCAN DFPT Γ-point phonons, permittivity and Born charges with their ground state (8 atoms, 200 k-points, further k-points of its own for the field's response): 2.9 min on 16 vCPUs (AMD EPYC).", "pydefect, finite-size charge corrections, 8 runs: 1 to 3 s each on 4 vCPUs (AMD EPYC), summing to 12 s.", "Its runs, timed or not, include those on the perfect crystal, and any on an element, but not those behind its hull of competing phases."]}}